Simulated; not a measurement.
{"formula": "FrRb2Au3P2", "space_group": "R-3m", "property": "refractive index and optical absorption", "method": {"name": "r²SCAN+rVV10 by independent particles, moved to HSE06's gap, without excitons, local fields, phonons or spin–orbit coupling", "program": "dft", "known_error": "In our tests on 54 crystals with direct gaps over 1.2 eV, it missed the refractive index measured below the gap by 3% on average, while Abbe numbers were about a quarter too high, and absorption near the edge was often only half the measured."}, "notes": ["If p, d or f levels of Au form a band edge, spin–orbit coupling mixes them, which can brighten a weak or forbidden transition, though not one that parity forbids, and can shrink the spread between polarisations.", "The onsets share the error of HSE06's gap. In our tests on 150 semiconductors to which it gave 1 to 4 eV, HSE06 missed the measured gap by 0.3 eV on average, and was up to about 1 eV too narrow in ionic ones.", "Coordinates of k are in the reciprocal axes of the conventional cell.", "The remaining notes are on the crystal's structure and ground state.", "Nearly all the compounds of Fr from which the hull is built are copies of like elements' compounds, so a missing competing phase is likelier than usual.", "The gap in r²SCAN+rVV10 is typically 20 to 30% too narrow, by our tests."], "caution": "Some of these results are doubtful; see the notes after them.", "structure": {"cell": {"a": 6.32, "c": 20.272}, "sites": [["Fr", "3a", 0, 0, 0], ["Rb", "6c", 0, 0, 0.4123], ["Au", "9d", 0.5, 0, 0.5], ["P", "6c", 0, 0, 0.2435]], "relaxed_in": "r²SCAN+rVV10", "starting_structure": "a guess, made by putting other elements into another crystal's structure, with its cell estimated from like compounds, by learned potentials and a fit to DFT's volumes"}, "values": {"refractive_index_at_long_wavelengths": 2.72, "electronic_permittivity": 7.42, "refractive_index_at_589_nm": 3.32, "refractive_index_at_589_nm_by_polarisation": {"across c": 3.5, "along c": 2.93}, "birefringence_at_long_wavelengths": 0.209, "birefringence_at_589_nm": 0.567, "abbe_number": null, "onset_of_direct_absorption_at_1_per_μm_eV": 2.13, "onset_above_band_gap_eV": 0.36, "onset_of_direct_absorption_at_10_per_μm_eV": 2.45, "direct_absorption_at_589_nm_per_μm": 0.78, "efficiency_of_an_ideal_solar_cell_0.5_μm_thick_by_direct_absorption_percent": 20.7}, "ground_state": {"method": "r²SCAN+rVV10", "program": "dft", "energy_above_hull_meV_per_atom": 0, "magnetic_order": "none"}, "notes_on_the_results": {"notes": ["Every transition is moved up by 0.34 eV, which makes the least direct gap 1.78 eV, as in HSE06. That is also its band gap, to within 0.02 eV.", "The transition across r²SCAN+rVV10's least direct gap, at the zone-boundary point k = (0, 0.5, 1), is weak: its Kane energy 2|p|²/m is 0.39 eV, as a mean over polarisations (0.38 across c and 0.40 along c). The first transition at that point whose mean Kane energy is 1 eV or more lies 0.87 eV higher.", "Direct absorption that is under 1 per μm, but can still matter in a thick piece, begins at the least direct gap of 1.78 eV.", "Some polarisation reaches 1 per μm at 2.13 eV, and at 2.40 eV all of them do, a spread of 0.27 eV. By axis, it is first reached at 2.13 eV across c and 2.40 eV along c.", "Up to 9 eV, the mean ε₂, smoothed by 0.1 eV, has peaks of 11 at 3.0 eV and 9.6 at 4.5 eV.", "Light of 589 nm lies above the direct gap, so the index there is the real part of a complex one, which we haven't tested and which can change fast with the wavelength. The mean index rises by 0.7493 from 656 to 486 nm, for an Abbe number of 3.1, which doesn't count, since the crystal absorbs at or near those wavelengths.", "Sunlight (AM1.5G) offers 20.5 mA/cm² above the band gap of 1.77 eV, of which a film 500 nm thick on a mirror, with no reflection at its front, absorbs 15.4. With only the radiative loss of a perfect absorber with that gap, a film's efficiency would be 20.7%.", "Spin–orbit coupling, which is left out, narrows the band gap by 0.09 eV, but hardly changes the least direct one."]}, "run_times": {"this_property": ["HSE06 single point with band energies (8 atoms, 108 k-points, bands at 2 k-points): 18 s on 32 vCPUs (AMD EPYC).", "r²SCAN+rVV10 single point with independent-particle optics, 2 runs (8 atoms, 108 k-points): 24 s (1 k-point for the optics, 14 empty bands) and 5.0 min (42 empty bands, k·p interpolation between the k-points) on 4 vCPUs (AMD EPYC).", "Together these used 31 vCPU-minutes."]}}